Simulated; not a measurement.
{"formula": "ScRu4Ge3", "space_group": "I4/mmm", "property": "relaxed structure and formation energy", "method": {"name": "r²SCAN", "program": "dft", "known_error": "On alloys and other crystals with few anions or none in our tests, it missed measured formation enthalpies by 0.05 eV per atom and volumes by 1.5% on average. Its competing phases and elements may have used any of our builds. Put on one zero, their energies agreed within 0.13 meV per atom in nine of ten, but about one magnetic run in fifty ended in another state."}, "notes": ["A learned potential took the relaxation's first steps, and DFT finished it. No distortion of lower symmetry was looked for, except any that an order of spins or orbitals brings, so the crystal may be unstable against one.", "The hull is built from a list of measured and predicted phases of these elements, in the same method. Most of those were relaxed by a learned potential and then loosely by DFT, which in a few left the potential's cell as it was.", "In our tests the cohesive energies of 22 transition metals missed by 0.4 eV per atom on average, and a compound carries its elements' errors in proportion.", "The states at the Fermi level are averaged over about 0.1 eV.", "A label such as Ge1 counts that element's sites, in the structure's order.", "The formation energy is relative to hcp Sc (ferromagnetic in r²SCAN, unlike the real metal; the moments lower that metal by about 40 meV per Sc atom), hcp Ru and diamond Ge.", "Our list of phases has no other structure of this formula, so none was compared."], "structure": {"cell": {"a": 4.291, "c": 12.203}, "sites": [["Sc", "2a", 0, 0, 0], ["Ru", "8g", 0, 0.5, 0.1326], ["Ge", "2b", 0, 0, 0.5], ["Ge", "4e", 0, 0, 0.2472]], "relaxed_in": "r²SCAN", "before_relaxation": {"source": "a guess, made by putting other elements into another crystal's structure, and relaxing or resizing it with learned potentials", "space_group": "I4/mmm", "cell": {"a": 4.294, "c": 12.233}, "sites": [["Sc", "2a", 0, 0, 0], ["Ru", "8g", 0, 0.5, 0.1315], ["Ge", "2b", 0, 0, 0.5], ["Ge", "4e", 0, 0, 0.2476]]}}, "values": {"formation_energy_eV_per_atom": -0.459, "energy_above_hull_meV_per_atom": 0, "cohesive_energy_eV_per_atom": 5.57, "band_gap_eV": 0.0, "states_at_fermi_level_per_eV_per_atom": 0.2, "unenhanced_sommerfeld_coefficient_mJ_per_K2_per_mol_of_atoms": 0.48, "density_g_per_cm3": 9.86, "volume_Å3_per_atom": 14.04, "magnetic_order": "none", "dimensions_of_bonding": 3, "is_polar": false, "nearest_neighbours_Å": {"Ru–Ge": 2.56, "Sc–Ru": 2.69}, "neighbours": {"Sc": "8 Ru at 2.69 Å and 6 Ge (2 at 3.02 and 4 at 3.03 Å)", "Ru": "6 Ge (2 at 2.56, 2 at 2.60 and 2 at 2.69 Å), 2 Sc at 2.69 Å and 5 Ru (1 at 2.87 and 4 at 3.03 Å)", "Ge1": "8 Ru at 2.69 Å, 4 Sc at 3.03 Å and 2 Ge at 3.08 Å", "Ge2": "8 Ru (4 at 2.56 and 4 at 2.60 Å), 1 Sc at 3.02 Å and 5 Ge (4 at 3.03 and 1 at 3.08 Å)"}, "lowest_mixture_of_other_formulas": [{"formula": "Ru2Ge3", "space_group": "Pbcn", "share_of_atoms": 0.417, "formation_energy_eV_per_atom": -0.326, "structure_is_from": "the Materials Project"}, {"formula": "ScRuGe", "space_group": "P-62m", "share_of_atoms": 0.375, "formation_energy_eV_per_atom": -0.849, "structure_is_from": "the Materials Project"}, {"formula": "Ru", "share_of_atoms": 0.208}], "energy_above_that_mixture_meV_per_atom": -5}, "notes_on_the_results": {"notes": ["The relaxed crystal is itself among the listed phases, one built by analogy with a form of ScRu₄Sn₃.", "No lower state came from starting with parallel spins."]}, "run_times": {"relaxation_and_ground_state": ["The learned potential PET-MAD, first guess at the structure, which DFT may not use (8 atoms): 10 s on 4 vCPUs (AMD EPYC).", "r²SCAN single point, 5 runs (8 atoms): from 6 s (256 k-points, light settings) to 11 s (800 k-points) on 4 vCPUs (AMD EPYC), summing to 44 s.", "r²SCAN relaxation (8 atoms, 400 k-points, 5 steps): 14 s on 4 vCPUs (AMD EPYC).", "r²SCAN single point with band energies (8 atoms, 400 k-points, bands at 184 k-points): 16 s on 4 vCPUs (AMD EPYC).", "Together these used 5.6 vCPU-minutes."]}}